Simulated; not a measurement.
{"formula": "RuRh2Pt3", "space_group": "P2_1/m", "property": "magnetic ground state among collinear orders", "method": {"name": "r²SCAN", "program": "dft", "known_error": "On metals with no moment on V to Ni or in an f shell in our tests, it told rightly whether a magnet has a net moment or is an antiferromagnet in 4 of 7, gave moments to 7 of 18 that have no magnetic order, and made weak magnets' moments several times too large. Its competing phases and elements may have used any of our builds. Put on one zero, their energies agreed within 0.13 meV per atom in nine of ten, but about one magnetic run in fifty ended in another state."}, "notes": ["The moments are spins alone, and a site's is that within a sphere whose radius is about 0.4 of its atom's shortest bond.", "A label such as Rh2 counts that element's sites, in the structure's order.", "The values with spin–orbit coupling rest on a further run, with no atom moved and the spins started along c. All the others leave it out.", "The magnetic orders were compared without spin–orbit coupling, which is strong on Ru, and can change which is lowest."], "caution": "Some of these results are doubtful; see the notes after them.", "structure": {"cell": {"a": 5.483, "b": 3.863, "c": 8.198, "beta": 90.16}, "sites": [["Ru", "2e", 0.1235, 0.25, 0.2464], ["Rh", "2e", 0.1179, 0.25, 0.9201], ["Rh", "2e", 0.6296, 0.25, 0.5866], ["Pt", "2e", 0.1232, 0.25, 0.5827], ["Pt", "2e", 0.6268, 0.25, 0.2525], ["Pt", "2e", 0.6293, 0.25, 0.9126]], "relaxed_in": "r²SCAN", "starting_structure": "a calculated one from the Alexandria database"}, "values": {"magnetic_order": "antiferromagnetic", "kind_of_order_is_decided_in_this_method": false, "net_moment_μB_per_formula_unit": 0.0, "site_moments_μB": {"Ru": [0.57, -0.57], "Rh2": [0.22, -0.22], "Pt2": [0.06, -0.06], "Pt3": [0.09, -0.09]}, "with_spin_orbit": {"sizes_of_spin_moments_μB": {"Ru": 0.42, "Rh": {"from": 0.01, "to": 0.16}}}, "without_it_on_the_same_k_points": {"sizes_of_spin_moments_μB": {"Ru": 0.61, "Rh": {"from": 0.0, "to": 0.26}}}}, "ground_state": {"method": "r²SCAN", "program": "dft", "energy_above_hull_meV_per_atom": 29}, "notes_on_the_results": {"notes": ["The magnetic order is undecided, since the lowest states are too close to rank with confidence. The values are for one of them. Spins are parallel out to 3.86 Å, and opposed in all of the Ru–Ru pairs at 4.67 Å and in all at 4.78 Å. The spins form alternating (001) layers, 4.2 Å apart. DFT often gives a metal weak moments that the real one lacks, so this one's may not be real.", "This is the lowest state found from 14 collinear starts. With the two compared states relaxed and with the full k-points, this state lies 2.0 meV per Ru below the state without moments."]}}